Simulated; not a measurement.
{"formula": "Sc3Rh2Au", "space_group": "P4/mmm", "property": "plasma frequency and Fermi velocity", "method": {"name": "r²SCAN", "program": "The DFT code and BoltzTraP2 26.3.1", "known_error": "In our tests on 28 metals, its plasma frequencies missed the measured ones by 13% in the median and were mostly too high, most of all in the magnets Fe and FeSn, at 1.7 and 2.6 times the measured."}, "notes": ["BoltzTraP2 interpolated the bands from 462 irreducible k-points. The sums over the Fermi surface are at 300 K, without spin–orbit coupling. The plasma frequency is Drude's, unscreened. All electrons are taken to have one mean free path λ, which isn't calculated. Correlations that make electrons heavier are left out."], "values": {"plasma_frequency_eV": 5.02, "rms_fermi_velocity_1e5_m_per_s": 6.0, "resistivity_times_mean_free_path_1e-16_ohm_m2": 12.6, "lowest_plasma_frequency_eV": 4.42, "highest_plasma_frequency_eV": 6.05, "resistivity_times_mean_free_path_along_best_axis_1e-16_ohm_m2": 9.34, "resistivity_times_mean_free_path_along_worst_axis_1e-16_ohm_m2": 15.2}, "structure": {"cell": {"a": 3.208, "c": 10.21}, "sites": [["Sc", "1a", 0, 0, 0], ["Sc", "2g", 0, 0, 0.3187], ["Rh", "2h", 0.5, 0.5, 0.1611], ["Au", "1d", 0.5, 0.5, 0.5]], "relaxed_in": "r²SCAN", "starting_structure": "a calculated one from the Alexandria database"}, "ground_state": {"method": "r²SCAN", "program": "dft", "energy_above_hull_meV_per_atom": 20, "magnetic_order": "none"}, "notes_on_the_results": {"notes": ["The plasma frequency is 4.42 eV in the ab plane and 6.05 along c, with a root mean square of 5.02. On their own k-mesh, these sums have 0.47 states per eV and atom at the Fermi level.", "The resistivity times λ is 15.2 × 10⁻¹⁶ Ω m² in the ab plane and 9.34 along c, with a harmonic mean of 12.6."]}, "run_times": {"this_property": ["r²SCAN single point with band energies, 4 runs (6 atoms, 432 k-points): from 14 s (bands at 84 k-points) to 31 s (bands at 320 k-points) on 4 vCPUs (AMD EPYC), summing to 85 s.", "r²SCAN single point with band energies (6 atoms, 432 k-points, bands at 462 k-points): 15 s on 16 vCPUs (AMD EPYC).", "BoltzTraP2, band interpolation and Boltzmann transport, 3 runs (6 atoms): from 8 s (5 bands, 84 irreducible k-points) to 11 s (6 bands, 462 irreducible k-points) on 4 vCPUs (AMD EPYC), summing to 28 s.", "Together these used 12 vCPU-minutes."]}}